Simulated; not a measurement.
{"formula": "K2Zr3OF12", "space_group": "R-3m", "property": "band gap under pressure", "method": {"name": "r²SCAN, from cells of slightly less and more volume with the shape and atoms relaxed, at 0 K", "program": "dft", "known_error": "In our tests of r²SCAN on nine mostly stiff crystals without moments, the gap's dE/d ln V was on average 1.0 eV from the measured one and its dE/dP 7 meV per GPa, though a soft crystal's error per GPa can be many times that."}, "notes": ["The remaining notes are on the crystal's structure and ground state.", "The gap of a halide in r²SCAN is typically 25 to 35% too narrow, by our tests."], "values": {"gap_slope_with_pressure_meV_per_GPa": 46.4, "gap_slope_with_log_volume_eV": -2.58, "least_direct_gap_slope_with_log_volume_eV": -2.61, "hydrostatic_bulk_modulus_GPa": 55.7}, "structure": {"cell": {"a": 7.697, "c": 28.701}, "sites": [["K", "3a", 0, 0, 0], ["K", "3b", 0, 0, 0.5], ["K", "6c", 0, 0, 0.1371], ["Zr", "18h", 0.1513, 0.8487, 0.2707], ["O", "6c", 0, 0, 0.286], ["F", "18f", 0.349, 0, 0], ["F", "18h", 0.1118, 0.8882, 0.5914], ["F", "18h", 0.1442, 0.8558, 0.2016], ["F", "18h", 0.162, 0.838, 0.9228]], "relaxed_in": "r²SCAN", "starting_structure": "a measured one from the Crystallography Open Database"}, "ground_state": {"method": "r²SCAN", "program": "dft", "energy_above_hull_meV_per_atom": 0, "band_gap_eV": 6.34, "magnetic_order": "none"}, "notes_on_the_results": {"notes": ["With 2% less and more volume (steps of 0.02 in ln V), and the shape and atoms relaxed, the pressure changes by +1.18 and −1.04 GPa, which is a bulk modulus of 55.7 GPa. Each 1% of volume changes a by 0.17% and c by 0.66%.", "The r²SCAN gap changes by +50 meV when squeezed and by −53 meV when stretched, so dE/d ln V is −2.58 eV and dE/dP is 46.4 meV per GPa.", "The least direct gap changes by +52 meV when squeezed and by −53 meV when stretched, so its dE/d ln V is −2.61 eV and its dE/dP is 46.9 meV per GPa."]}, "run_times": {"this_property": ["r²SCAN relaxation in a fixed cell, 5 runs (36 atoms, 108 k-points): from 20 s (4 steps) to 37 s (6 steps) on 16 vCPUs (AMD EPYC), summing to 2.1 min.", "r²SCAN single point with band energies, 3 runs (36 atoms, 25 k-points, bands at 30 k-points): 11 to 13 s each on 16 vCPUs (AMD EPYC), summing to 36 s.", "Together these used 43 vCPU-minutes."]}}